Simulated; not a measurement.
{"formula": "LaTiAs2", "space_group": "R-3m", "property": "Bader charges", "method": {"name": "r²SCAN, with Bader's analysis of the density", "program": "our DFT code", "known_error": "In our tests on over 100 crystals, our DFT code's and VASP's mean charges of an element differed by 0.01 e in the median, and by about 0.3 e at most, in perchlorates, where our DFT code's match a calculation with all the electrons."}, "notes": ["A Bader charge is not an oxidation state: in a salt it's usually smaller, and in an alloy it also counts how the atoms share the space.", "Our own script averages the atoms' charges, and gives any maximum of the density on a bond between two like atoms of a non-metal or metalloid to those atoms.", "Electrons between the atoms, as in an electride, count as an atom's unless the density has a maximum there."], "caution": "The crystal's structure or ground state is in some doubt; see the notes after the results.", "structure": {"cell": {"a": 3.991, "c": 19.745}, "sites": [["La", "3a", 0, 0, 0], ["Ti", "3b", 0, 0, 0.5], ["As", "6c", 0, 0, 0.2353]], "relaxed_in": "r²SCAN", "starting_structure": "a calculated one from the Alexandria database"}, "values": {"mean_charges_e": {"La": 1.53, "Ti": 1.51, "As": -1.52}, "mean_basin_volumes_Å3": {"La": 22.0, "Ti": 11.4, "As": 28.7}}, "ground_state": {"method": "r²SCAN", "program": "our DFT code", "energy_above_hull_meV_per_atom": 125, "magnetic_order": "antiferromagnetic", "kind_of_order_is_decided_in_this_method": false}, "notes_on_the_results": {"notes": ["The remaining notes are on the crystal's structure and ground state.", "The magnetic order is undecided, since the lowest states are too close to rank with confidence. DFT often gives a metal weak moments that the real one lacks, so this one's may not be real."]}, "run_times": {"this_property": ["Our DFT code, r²SCAN single point with Bader charges (8 atoms, 1,352 k-points, spin-polarised): 41 s on 16 vCPUs (AMD EPYC)."]}}